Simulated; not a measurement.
{"formula": "LaRh2P2", "space_group": "P4/nmm", "property": "surface energy and work function", "of": {"face": "(1 0 1)", "termination": "half a plane of La, with RhP at 0.93 Å beneath it as cut"}, "method": {"name": "r²SCAN on a slab", "program": "dft", "known_error": "In our r²SCAN tests, work functions were 0.2 eV too low on average and up to 0.7 (37 faces of 16 crystals), and five elements' mean surface energies within 21% of measurement; compounds' are untested."}, "notes": ["The surface stress is rough: in our test on one face of a metal, it went from 0.8 to 1.9 N/m with the mesh and the thickness.", "The cut leaves half of one plane on each side, and a face that ends in a whole plane can have very different values.", "The cut breaks 22.7 La–Rh (3.23 to 3.25 Å), 13.6 La–P (3.13 to 3.19 Å), 9.1 Rh–P (2.35 to 2.48 Å) and 4.5 Rh–Rh (2.97 Å) bonds per nm², for the two new faces together.", "The slab is bare and stoichiometric. A learned potential (PET-OMat) chose its cut and starting positions, from which r²SCAN relaxed it. A reconstruction may have been missed, and no other thickness was tried."], "values": {"surface_energy_J_per_m2": 1.18, "work_function_eV": 2.77, "tensile_surface_stress_averaged_over_directions_N_per_m": 1.6, "outer_atoms_move_out_from_slab_middle_A": {"La": -0.2}}, "structure": {"origin_choice": 2, "cell": {"a": 4.201, "c": 9.608}, "sites": [["La", "2c", 0.25, 0.25, 0.2581], ["Rh", "2a", 0.75, 0.25, 0], ["Rh", "2c", 0.25, 0.25, 0.6093], ["P", "2b", 0.75, 0.25, 0.5], ["P", "2c", 0.25, 0.25, 0.8632]], "relaxed_in": "r²SCAN", "starting_structure": "a calculated one from the Materials Project", "slab": {"atoms": 30, "thickness_A": 11.5, "surface_cell": {"a": 4.2, "b": 10.49, "gamma": 90.0}}}, "ground_state": {"method": "r²SCAN", "program": "dft", "energy_above_hull_meV_per_atom": 2, "magnetic_order": "none"}, "notes_on_the_results": {"notes": ["Another cut of this face gives 1.03 J/m²."]}, "run_times": {"this_property": ["The learned potential PET-OMat, first guess at the structure, which DFT may not use (10 atoms): 9 s on 4 vCPUs (Intel Xeon).", "The learned potential PET-OMat, screening and relaxations of candidate slabs, 3 runs (at most 112 atoms): from 32 s (1 face) to 2.5 min (13 faces) on 16 vCPUs (Intel Xeon), summing to 3.7 min.", "r²SCAN relaxation in a fixed cell, 5 runs (cell with vacuum): from 23 s (20 atoms, 81 k-points, 5 steps) to 52 s (30 atoms, 36 k-points, 6 steps) on 16 vCPUs (AMD EPYC), summing to 3.5 min.", "r²SCAN single point, 9 runs: from 11 s (10 atoms, 1,183 k-points) to 54 s (40 atoms, 100 k-points, cell with vacuum) on 16 vCPUs (AMD EPYC), summing to 4.2 min.", "Together these used 3.0 vCPU-hours.", "These runs were for 5 cuts of its faces together."]}}